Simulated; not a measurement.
{"material": "amorphous Ga₂₃Ge₁₀Se₅₄S₁₃", "nominal_atomic_percent": {"Ga": 23.0, "Ge": 10.0, "S": 13.0, "Se": 54.0}, "how_its_cells_were_made": "A learned potential (a NEP) cooled 6 melts of about 100 atoms (starting temperature 1200 K) at 0.7 K/ps, under 0.3 GPa, and another, PET-MAD, annealed them. VASP, in r²SCAN+rVV10 without spin, then relaxed each glass's atoms and volume at 0 K. The melts were cooled under a load, which was chosen to bring six trial glasses near their measured densities. So fast a quench leaves more disorder than a real glass has, and the composition may really crystallise or unmix.", "cell": "Number 5 of 6. One cell's values scatter about the glass's.", "atoms_in_the_cell": {"Ga": 22, "Ge": 10, "S": 13, "Se": 53}, "structure": {"method": "A learned potential's quench, last relaxed in r²SCAN+rVV10 by our DFT code.", "cubic_cell_side_angstrom": 13.94, "positions_angstrom": {"Ga": [[5.44, 1.27, 2.64], [9.53, 0.35, 7.67], [6.7, 9.63, 10.98], [1.57, 6.13, 7.61], [13.59, 10.19, 12.19], [6.03, 9.86, 0.23], [2.07, 2.44, 9.99], [6.44, 4.93, 1.36], [11.79, 12.79, 2.37], [4.62, 7.15, 13.14], [13.89, 4.0, 13.33], [3.95, 10.6, 11.87], [6.86, 7.3, 4.37], [5.21, 2.84, 10.38], [3.07, 12.6, 4.63], [13.9, 0.43, 0.02], [12.92, 7.45, 0.48], [11.92, 2.64, 2.22], [9.8, 6.75, 2.4], [7.12, 2.01, 13.41], [12.45, 6.26, 7.88], [0.89, 12.9, 9.88]], "Ge": [[9.65, 11.23, 9.2], [8.21, 3.2, 9.54], [8.86, 0.42, 2.93], [13.44, 3.76, 5.31], [1.04, 6.86, 11.29], [5.2, 4.23, 4.86], [2.79, 2.44, 4.91], [4.97, 10.53, 3.49], [10.14, 7.88, 5.69], [12.18, 9.28, 3.12]], "S": [[5.43, 0.89, 0.42], [6.35, 3.37, 3.09], [11.65, 3.67, 0.06], [13.79, 5.95, 5.97], [9.45, 12.75, 10.8], [13.62, 7.71, 2.59], [12.85, 11.76, 10.65], [6.65, 5.56, 5.77], [6.79, 10.51, 2.24], [1.46, 9.07, 11.52], [3.25, 0.82, 3.39], [12.0, 8.98, 13.06], [7.49, 6.82, 2.19]], "Se": [[3.92, 1.1, 9.45], [5.06, 11.62, 5.58], [10.15, 4.29, 10.31], [3.27, 3.92, 11.74], [7.18, 1.45, 11.05], [8.7, 12.09, 7.24], [7.94, 4.14, 13.66], [0.7, 1.71, 5.71], [3.86, 6.48, 7.3], [6.38, 4.72, 9.53], [12.04, 10.8, 8.81], [4.55, 9.39, 9.93], [10.65, 12.88, 0.1], [4.09, 8.63, 6.43], [3.46, 6.21, 10.93], [13.26, 5.11, 11.21], [11.46, 0.87, 6.21], [11.33, 3.19, 6.48], [13.42, 11.13, 2.37], [1.14, 12.55, 6.08], [12.39, 3.98, 8.96], [13.33, 4.32, 3.06], [0.23, 7.66, 8.9], [9.75, 2.6, 3.15], [11.83, 0.58, 12.8], [2.49, 12.62, 11.86], [8.45, 13.76, 0.57], [10.1, 9.08, 2.04], [13.32, 0.67, 2.39], [4.52, 8.14, 4.07], [4.63, 2.53, 6.39], [10.39, 5.89, 4.48], [0.97, 6.17, 13.82], [8.09, 9.01, 5.45], [0.09, 1.14, 10.28], [4.23, 5.56, 0.87], [10.24, 7.0, 7.88], [10.59, 0.42, 9.8], [8.0, 2.19, 7.45], [2.97, 4.61, 3.98], [11.94, 9.44, 5.48], [2.09, 11.81, 8.12], [6.88, 0.07, 4.09], [1.18, 3.88, 8.29], [6.21, 11.57, 12.43], [6.91, 7.93, 12.85], [8.81, 9.21, 10.03], [1.47, 2.24, 13.77], [10.94, 5.88, 0.32], [10.03, 12.54, 3.84], [3.66, 9.27, 13.94], [0.91, 12.01, 13.61], [2.98, 11.33, 2.58]]}}, "density": {"method": "The volume that VASP's r²SCAN+rVV10 gave after the learned potential's quench.", "known_error": "It was about 4% under the measured density in 32 chalcogenide glasses and films.", "g_per_cm3": 4.21}, "thermal_conductivity": {"method": "Calculated by the harmonic theory of Allen and Feldman, in r²SCAN+rVV10 without spin, by our plane-wave PAW DFT code. That relaxed the cell's atoms again at its volume, to 0.003 eV/Å, and found its force constants by perturbation theory, at 420 eV and Γ. They were interpolated to 4×4×4 wavevectors, with the long-ranged forces of the Born charges. A mode's diffusivity sums its couplings to the others by the heat flux, and we gave that sum's delta function a Gaussian's standard deviation of 0.48 meV, which is four spacings of the lower half of the modes. The modes have Bose–Einstein statistics, and the structure is frozen at every temperature. Anharmonicity, the long free paths of sound waves, any electrons' heat and a film's interfaces are left out.", "known_error": "It usually reads low, and it failed its check on changes. For about 35 chalcogenide glasses and films at room temperature, it gave a median of about 0.75 of the measured value, and 0.6 to 1.15 for eight in ten. Most bulk selenides read about 0.7, as did Ge₂Sb₂Te₅, the best-measured film, while one laboratory's films and two Te-rich glasses mostly read high. It followed the changes among bulk Ge–Ga–Se glasses, but among like tellurides it did worse than assuming none. Other temperatures are unchecked, and many such glasses soften or crystallise below 600 K.", "at_300_k_w_per_m_k": 0.184, "along_x_y_and_z_at_300_k_w_per_m_k": [0.194, 0.191, 0.169], "by_temperature_w_per_m_k": {"100 K": 0.161, "150 K": 0.174, "200 K": 0.18, "250 K": 0.183, "300 K": 0.184, "400 K": 0.186, "500 K": 0.187, "600 K": 0.188}}, "dielectric_response": {"method": "Perturbation theory in r²SCAN+rVV10 by our DFT code, on one shifted k-point, with the ions' part from the harmonic modes at Γ. One soft mode can dominate that part in a cell.", "known_error": "These weren't checked against measurements, and defect levels in a quenched cell's gap can inflate them. In 99 chalcogenide cells the electronic constant was a median 6% above that of a method in VASP, and the static one 9%. In this cell, the program warned that the k-points may be too few for this response.", "electronic_dielectric_constant": 6.85, "static_dielectric_constant": 11.6, "mean_born_charges_e": {"Ga": 2.41, "Ge": 2.68, "S": -1.64, "Se": -1.1}}, "run_times": ["r²SCAN+rVV10 relaxation, perturbation theory with a field and Allen–Feldman sums in our DFT code (98 atoms): 3,146 s on 16 vCPUs (AMD EPYC)."]}